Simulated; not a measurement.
{"material": "amorphous SiO₂/largely crystalline HfO₂ with an oxide layer of 50% Gd and 50% Tm", "family": "dipole layers between amorphous silica and largely crystalline hafnia", "design": {"dopant": "Tm", "codopant": "Gd", "share": 50}, "added_cations_1e14_per_cm2": {"Gd": 3.63, "Tm": 3.63}, "method": "Learned potentials made this structure. NEP89 quenched the two films, and PET-MAD relaxed them, and then, with every mass set to 25 u, melted the middle of the stack at 5000 K, held it at 3200 K for 4.5 ps, cooled it to 1400 K in 9 ps and then to 100 K, and relaxed it. r²SCAN in VASP at 420 eV (PAW, Γ point, dipole correction) then relaxed it for up to 12 steps, towards 0.12 eV/Å. Atoms tagged 0 stayed where the potentials put them, and those tagged 2 moved as one body. A threshold shift is the vacuum step of a blank, which is the same stack with a layer of HfO₂, less this stack's. The learned potential is poor for open 4f shells, so it melted Y in place of Gd, and only the DFT relaxation tells the two apart. There Gd is trivalent, with its 4f electrons held in the core, so their levels are left out of the gap. The learned potential is poor for open 4f shells, so it melted Lu in place of Tm, and only the DFT relaxation tells the two apart. There Tm is trivalent, with its 4f electrons held in the core, so their levels are left out of the gap. Our DFT code has no PAW file of Eu, Gd or Yb with 4f in the core, so VASP calculated these cells. The undoped ones are our DFT code's.", "check_against_measurements": "This method missed its check: for six elements, differences between mean shifts were 0.32 V off, where 0.25 was allowed and predicting no change gives 0.44. That supports a large change's direction, and not its size. The other quantities are unchecked. Measured with Gd alone, in other stacks: about −0.35 V from a cap of unknown dose, though +0.11 V without the gate's silicon overlayer (Caraveo-Frescas et al., Applied Physics Letters, 2012). No measured shift was compared for Tm.", "limits": "There is no silicon channel, gate metal or fixed charge, and the layer was put at the interface by hand. The potentials have no explicit long-range electrostatics. PET-MAD's energies favour large dipoles more than r²SCAN's do, so it probably exaggerates differences between layers. The slab's free faces can set its gap. The melt's height is fixed by an assumed volume for each oxide, which the added thickness mostly repeats.", "note": "This is one small glass. Its step scatters from glass to glass by 0.6 to 1.2 V, depending on the layer, so only the mean of many is a prediction. A state's shares are of its weight inside VASP's PAW spheres, and another division would give other shares.", "caution": "Some of these results are doubtful; see the notes after them.", "zero_of_the_shifts": "The blank only adds HfO₂ to HfO₂, which should shift nothing, yet its vacuum step lies 0.26 ± 0.05 V from that of the stack with no layer, for an unknown cause. So the zero of these shifts is unsure by about that much, and those from the blank were mostly more negative than the measured ones.", "threshold_shift_of_all_cells_V": {"mean": -0.281, "standard_error": 0.082, "cells": 128, "mean_from_the_stack_with_no_layer": -0.016}, "r2SCAN": {"vacuum_step_hafnia_less_silica_eV": -0.949, "slab_gap_eV": 4.01, "highest_filled_state_shares": {"O": 0.91, "Si": 0.0, "Hf": 0.05, "Gd": 0.03, "Tm": 0.01}, "lowest_empty_state_shares": {"O": 0.19, "Si": 0.0, "Hf": 0.8, "Gd": 0.0, "Tm": 0.0}, "threshold_shift_V": -0.049, "largest_force_left_eV_per_angstrom": 0.501, "dopants": {"Gd": {"effective_coordination_number": 5.93, "oxygen_bond_angstrom": 2.338, "share_of_its_oxygens_on_Si": 0.38, "share_of_its_oxygens_on_Hf": 0.62}, "Tm": {"effective_coordination_number": 5.53, "oxygen_bond_angstrom": 2.279, "share_of_its_oxygens_on_Si": 0.53, "share_of_its_oxygens_on_Hf": 0.58}}, "Si_O_Si_bridges": 41, "oxygens_on_one_Si": 14, "O_O_bonds": 0}, "structure_from_the_learned_potentials": {"cell_angstrom": [10.5, 10.5, 29.0], "elements": "O O Si Si Si Si O Si O O O Si O O O O O O O O Si Si Si Si O O O O O O O Si O O O O O O Si O Si O O O Si Si Si Si O O Si Si Si O O O Si O O O O O O Si Si Si O O O O O O Hf O O O Hf O Hf O O Hf Hf O Hf O O O O Hf O Hf Hf O O O O O O O O O O O O O O O O Hf O O Hf Hf O Hf O O O O Hf Hf Hf O Hf Hf Hf Hf O O O O O O Hf O O O O Hf Hf O O Hf Gd O O O O O O O O Gd O Tm Tm Tm O Gd Gd O O Tm", "tags": "01000011111001110101001001000010001001101101101111101111101100010011000011211122222122212221112211222121211111121222211212121221121122211211212111111111111111111111", "positions_angstrom": [[1.488, 1.186, 6.838], [3.452, 1.266, 9.958], [5.208, 3.607, 6.182], [2.001, 6.512, 8.403], [0.108, 1.765, 7.533], [2.524, 10.424, 6.612], [9.143, 1.424, 11.277], [9.173, 2.006, 12.802], [1.146, 0.463, 11.258], [2.653, 2.542, 12.157], [6.848, 4.672, 10.023], [10.142, 4.735, 7.833], [2.964, 9.984, 8.131], [8.477, 7.091, 9.565], [4.788, 9.626, 10.087], [5.353, 5.066, 16.404], [0.076, 7.246, 5.039], [5.399, 9.935, 17.718], [6.92, 10.474, 6.051], [5.19, 7.224, 10.722], [5.449, 0.636, 6.385], [6.545, 5.991, 6.324], [3.869, 6.307, 10.648], [3.738, 6.014, 6.047], [5.057, 3.62, 7.799], [7.657, 2.202, 13.401], [7.717, 6.801, 5.568], [5.443, 2.107, 5.706], [2.614, 6.814, 5.215], [1.752, 9.341, 5.681], [2.532, 6.922, 9.888], [5.653, 4.68, 8.862], [9.348, 0.839, 7.024], [1.266, 7.563, 7.407], [5.527, 8.882, 12.715], [9.539, 5.99, 7.012], [3.376, 6.123, 7.632], [2.059, 7.844, 13.772], [8.281, 5.498, 10.025], [9.103, 8.836, 6.154], [5.655, 8.74, 11.131], [0.139, 1.524, 9.127], [10.342, 3.314, 7.052], [9.708, 9.581, 10.113], [6.554, 2.839, 14.445], [9.23, 7.217, 5.968], [2.731, 1.116, 11.428], [6.571, 5.926, 17.016], [4.355, 4.995, 9.828], [9.156, 4.521, 9.073], [10.245, 0.606, 10.409], [4.172, 0.146, 9.01], [2.178, 6.304, 13.316], [5.625, 4.083, 13.89], [8.909, 5.472, 11.513], [0.813, 5.652, 12.754], [9.786, 5.035, 12.794], [7.96, 9.428, 8.248], [3.284, 0.01, 12.468], [7.212, 9.0, 10.755], [6.523, 4.466, 5.756], [3.907, 4.44, 5.62], [3.986, 0.092, 5.865], [8.352, 8.736, 9.663], [1.427, 7.761, 5.79], [8.323, 10.082, 6.822], [5.342, 1.732, 14.746], [3.434, 6.1, 12.234], [5.176, 6.732, 5.857], [1.083, 5.178, 8.443], [6.45, 5.825, 7.975], [5.37, 0.556, 8.004], [6.883, 8.9, 17.179], [2.326, 5.54, 20.315], [7.5, 4.208, 22.139], [2.817, 6.155, 17.595], [4.016, 6.216, 19.436], [9.22, 2.426, 19.397], [7.501, 7.989, 23.518], [0.505, 6.742, 21.936], [4.001, 4.214, 22.148], [5.751, 5.324, 22.422], [3.999, 7.992, 23.524], [9.659, 8.672, 14.084], [5.751, 0.08, 22.43], [0.501, 4.213, 22.148], [9.25, 1.443, 23.91], [6.969, 9.785, 15.404], [2.25, 1.448, 23.918], [4.0, 2.744, 23.542], [5.751, 1.445, 23.908], [0.517, 5.797, 19.53], [7.487, 1.097, 19.632], [6.802, 2.524, 18.497], [2.251, 9.14, 23.955], [2.25, 3.892, 23.961], [2.762, 9.893, 17.438], [9.079, 8.52, 16.826], [9.247, 3.888, 23.96], [0.503, 9.467, 22.138], [3.993, 1.495, 21.955], [3.74, 8.129, 19.43], [2.249, 6.698, 23.901], [2.586, 3.116, 16.202], [7.499, 1.49, 21.953], [5.949, 6.989, 18.106], [7.136, 6.867, 15.793], [8.078, 0.027, 17.955], [0.242, 4.677, 17.846], [9.36, 7.206, 15.228], [5.761, 5.649, 20.35], [3.989, 6.743, 21.938], [7.486, 6.416, 19.758], [0.502, 7.99, 23.523], [5.753, 9.136, 23.95], [2.251, 0.086, 22.436], [7.501, 9.463, 22.132], [9.944, 3.428, 12.82], [10.292, 1.907, 16.454], [3.999, 9.467, 22.138], [1.741, 4.942, 16.531], [0.5, 2.743, 23.542], [3.46, 2.567, 20.031], [9.252, 6.693, 23.89], [9.68, 9.195, 18.699], [9.251, 5.324, 22.422], [2.25, 5.33, 22.427], [3.964, 10.039, 19.076], [7.755, 5.259, 17.914], [5.754, 3.89, 23.961], [9.294, 0.014, 20.331], [2.406, 0.507, 20.303], [5.749, 6.696, 23.888], [0.502, 1.495, 21.955], [7.5, 2.741, 23.538], [1.617, 3.041, 19.734], [0.372, 7.613, 18.925], [9.249, 9.133, 23.948], [7.263, 3.076, 15.891], [1.699, 0.978, 16.602], [9.252, 0.08, 22.431], [0.823, 9.866, 15.708], [7.499, 6.736, 21.934], [0.407, 1.466, 19.879], [3.459, 2.802, 14.092], [9.99, 0.928, 13.678], [7.917, 8.239, 19.235], [9.199, 5.464, 20.279], [0.686, 6.55, 15.815], [9.046, 5.558, 14.117], [4.391, 8.057, 15.328], [2.76, 0.765, 14.872], [4.266, 4.064, 18.956], [1.26, 9.928, 13.496], [0.49, 0.208, 18.338], [5.078, 6.172, 14.503], [4.961, 9.976, 14.383], [5.158, 2.965, 17.304], [3.808, 1.607, 18.349], [2.398, 8.134, 16.27], [9.14, 0.04, 15.529], [2.87, 5.39, 14.561], [5.696, 0.309, 20.268], [8.843, 3.245, 17.458]]}, "structure_after_r2SCAN": {"cell_angstrom": [10.5, 10.5, 29.0], "elements": "O O Si Si Si Si O Si O O O Si O O O O O O O O Si Si Si Si O O O O O O O Si O O O O O O Si O Si O O O Si Si Si Si O O Si Si Si O O O Si O O O O O O Si Si Si O O O O O O Hf O O O Hf O Hf O O Hf Hf O Hf O O O O Hf O Hf Hf O O O O O O O O O O O O O O O O Hf O O Hf Hf O Hf O O O O Hf Hf Hf O Hf Hf Hf Hf O O O O O O Hf O O O O Hf Hf O O Hf Gd O O O O O O O O Gd O Tm Tm Tm O Gd Gd O O Tm", "tags": "01000011111001110101001001000010001001101101101111101111101100010011000011211122222122212221112211222121211111121222211212121221121122211211212111111111111111111111", "positions_angstrom": [[1.488, 1.186, 6.838], [3.467, 1.313, 9.884], [5.208, 3.607, 6.182], [2.001, 6.512, 8.403], [0.108, 1.765, 7.533], [2.524, 10.424, 6.612], [9.058, 1.547, 11.122], [9.06, 2.167, 12.633], [1.133, 0.55, 11.208], [2.619, 2.67, 11.976], [6.838, 4.662, 10.01], [10.142, 4.735, 7.833], [2.964, 9.984, 8.131], [8.447, 7.13, 9.528], [4.776, 9.627, 10.101], [5.175, 5.382, 16.17], [0.076, 7.246, 5.039], [5.246, 10.203, 17.528], [6.92, 10.474, 6.051], [5.2, 7.188, 10.592], [5.449, 0.636, 6.385], [6.545, 5.991, 6.324], [3.866, 6.288, 10.587], [3.738, 6.014, 6.047], [5.057, 3.62, 7.799], [7.547, 2.436, 13.218], [7.717, 6.801, 5.568], [5.443, 2.107, 5.706], [2.614, 6.814, 5.215], [1.752, 9.341, 5.681], [2.531, 6.944, 9.872], [5.653, 4.68, 8.862], [9.348, 0.839, 7.024], [1.266, 7.563, 7.407], [5.359, 8.666, 12.705], [9.539, 5.99, 7.012], [3.376, 6.123, 7.632], [1.991, 7.98, 13.399], [8.242, 5.544, 10.004], [9.103, 8.836, 6.154], [5.613, 8.677, 11.108], [0.156, 1.55, 9.108], [10.342, 3.314, 7.052], [9.669, 9.634, 10.142], [6.4, 3.087, 14.22], [9.23, 7.217, 5.968], [2.722, 1.211, 11.34], [6.41, 6.231, 16.729], [4.332, 4.955, 9.808], [9.162, 4.565, 9.093], [10.212, 0.666, 10.385], [4.172, 0.146, 9.01], [2.079, 6.42, 13.13], [5.523, 4.368, 13.684], [8.76, 5.604, 11.531], [0.763, 5.734, 12.502], [9.744, 5.145, 12.724], [7.96, 9.428, 8.248], [3.363, 0.122, 12.347], [7.178, 8.997, 10.795], [6.523, 4.466, 5.756], [3.907, 4.44, 5.62], [3.986, 0.092, 5.865], [8.328, 8.767, 9.684], [1.427, 7.761, 5.79], [8.323, 10.082, 6.822], [5.183, 1.969, 14.465], [3.433, 6.103, 12.162], [5.176, 6.732, 5.857], [1.083, 5.178, 8.443], [6.45, 5.825, 7.975], [5.37, 0.556, 8.004], [6.684, 9.17, 16.924], [2.168, 5.799, 20.072], [7.368, 4.509, 21.852], [2.561, 6.308, 17.522], [3.858, 6.52, 19.228], [9.112, 2.683, 19.165], [7.369, 8.29, 23.231], [0.373, 7.043, 21.65], [3.868, 4.515, 21.862], [5.619, 5.626, 22.136], [3.867, 8.293, 23.237], [9.556, 8.834, 13.853], [5.619, 0.382, 22.144], [0.369, 4.514, 21.862], [9.118, 1.744, 23.624], [6.738, 10.025, 15.148], [2.118, 1.749, 23.631], [3.868, 3.045, 23.255], [5.619, 1.746, 23.622], [0.394, 6.103, 19.193], [7.386, 1.374, 19.392], [6.73, 2.861, 18.335], [2.119, 9.441, 23.668], [2.118, 4.194, 23.675], [2.671, 10.522, 17.281], [8.867, 8.765, 16.6], [9.115, 4.189, 23.673], [0.371, 9.768, 21.852], [3.861, 1.796, 21.668], [3.447, 8.421, 18.821], [2.117, 6.999, 23.615], [2.328, 3.331, 16.047], [7.367, 1.791, 21.666], [5.846, 7.313, 17.84], [7.001, 7.127, 15.484], [7.903, 0.284, 17.712], [0.014, 4.996, 17.549], [9.291, 7.437, 15.062], [5.623, 5.995, 20.092], [3.856, 7.044, 21.651], [7.362, 6.688, 19.468], [0.37, 8.291, 23.236], [5.621, 9.437, 23.663], [2.119, 0.387, 22.149], [7.369, 9.764, 21.845], [9.902, 3.543, 12.687], [10.023, 2.18, 16.176], [3.867, 9.768, 21.852], [1.59, 5.21, 16.281], [0.368, 3.044, 23.256], [3.316, 2.993, 19.824], [9.12, 6.994, 23.603], [9.495, 9.465, 18.449], [9.118, 5.625, 22.135], [2.118, 5.631, 22.14], [3.861, 10.406, 18.908], [7.596, 5.549, 17.622], [5.622, 4.191, 23.674], [9.16, 0.283, 20.07], [2.242, 0.783, 20.064], [5.617, 6.997, 23.602], [0.37, 1.796, 21.669], [7.368, 3.042, 23.252], [1.487, 3.258, 19.26], [0.287, 7.926, 18.572], [9.117, 9.434, 23.661], [7.051, 3.285, 15.704], [1.422, 1.288, 16.299], [9.12, 0.381, 22.145], [0.641, 10.061, 15.58], [7.367, 7.038, 21.648], [0.294, 1.722, 19.594], [3.324, 3.122, 13.919], [9.834, 1.052, 13.487], [7.806, 8.506, 19.052], [9.096, 5.8, 19.988], [0.644, 6.93, 15.664], [9.156, 5.664, 14.133], [4.182, 8.336, 15.275], [2.538, 1.021, 14.623], [4.135, 4.461, 18.744], [1.099, 10.015, 13.366], [0.275, 0.475, 18.06], [4.984, 6.628, 14.181], [4.708, 10.202, 14.184], [5.108, 3.311, 17.127], [4.012, 1.96, 18.39], [2.312, 8.474, 16.539], [8.901, 0.302, 15.314], [2.674, 5.537, 14.42], [5.637, 0.508, 20.05], [8.689, 3.55, 17.246]]}, "notes_on_the_results": {"known_limit": "Where our DFT code holds a lanthanide's 4f shell in the core, it uses pslibrary's PAW files with an added f projector. That projector was set by agreement with VASP, so a repeat in VASP isn't wholly independent. "}, "run_times": ["melt and quench of 2 cells with the learned potential PET-MAD, 64 runs (164 atoms): 3,252 to 5,712 s each on 4 vCPUs (AMD EPYC, Intel Xeon).", "r²SCAN relaxation in VASP, 128 runs (164 atoms): 1,380 to 11,804 s each on 16 vCPUs (AMD EPYC, Intel Xeon).", "HSE06 single point in VASP, 4 runs (164 atoms): 1,364 to 2,276 s each on 16 vCPUs (AMD EPYC)."]}